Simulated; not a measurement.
{"formula": "CdS", "space_group": "P6_3mc", "property": "the electronic and static permittivities, Born charges and optical vibrations at Γ", "method": {"name": "the dielectric response, starting from the crystal as relaxed in HSE06+D3", "program": "our DFT code", "run_in": "HSE06+D3", "as_run": ["Our DFT code calculated the response to a field and the vibrations at Γ by perturbation theory in HSE06+D3, for the relaxed crystal."], "by_quantity": ["birefringence: HSE06+D3, of the electrons alone, at long wavelengths; in size", "refractive index: HSE06+D3, of the electrons alone, at long wavelengths"], "in_general": "Perturbation theory gives the electronic permittivity and, except in most magnets, the Born charges. Where it can't take the ground state's functional, another stands in. Harmonic vibrations give the ions' part. Against measurements, r²SCAN's electronic permittivity was typically 5% off (HSE06's 2%), at worst 31% high or 66% low, and the top frequency 3%. Across 120 crystals, r²SCAN's static permittivity was typically 4% off below 20, and 21% above. Our DFT code gives the electrons' response and force constants. A repeat uses VASP. Our own scripts take slopes where runs give only forces or Berry phases, impose symmetry and sum rules, find the modes, and apply Gonze and Lee's formulas."}, "notes": ["Our DFT code calculated the response to a field and the vibrations at Γ by perturbation theory in HSE06+D3, for the relaxed crystal."], "structure": {"cell": {"a": 4.114, "c": 6.692}, "sites": [["Cd", "2b", "1/3", "2/3", 0], ["S", "2b", "1/3", "2/3", 0.3766]], "relaxed_in": "HSE06+D3", "starting_structure": "a measured one from the Crystallography Open Database"}, "values": {"electronic_permittivity": 5.09, "static_permittivity": 8.2, "refractive_index": 2.255, "birefringence": 0.017, "lowest_optical_vibration_at_Γ_in_cm⁻¹": 41, "highest_vibration_at_Γ_without_the_longitudinal_shift_in_cm⁻¹": 312, "highest_vibration_at_Γ_with_the_longitudinal_shift_in_cm⁻¹": 312}, "notes_on_the_results": {"notes": ["Electronic permittivity ε∞, with the ions held: 5.06 in the plane of a and b and 5.14 along c, with a mean of 5.09. Well below the gap and above the vibrations, the mean gives a refractive index of 2.255, and the birefringence is 0.017, with the higher index for a field along c.", "Born charges in e, as means over directions: Cd +2.13, S −2.13. For a shift and a field along c they are +2.19 and −2.19.", "Static permittivity, with the ions free and the cell held: 7.99 in the plane of a and b and 8.48 along c, with a mean of 8.15. Of the 3.07 that the ions add to the mean, 1.95 comes from the vibration at 247 cm⁻¹ (kinetic energy 78% S and 22% Cd) and 1.12 from that at 240 cm⁻¹ (78% S and 22% Cd). The polar vibrations' mean frequency, weighted by what each adds and taken over inverse squares, is 244 cm⁻¹.", "Optical vibrations at Γ, without the longitudinal shift, in cm⁻¹: 41 (×2), 140, 240*, 247* (×2), 261 (×2), 312. Those marked * are infrared-active. The lowest one's kinetic energy is 83% Cd and 17% S, and the highest one's 97% S. With the field that a long polar wave brings, the polar vibrations reach 310 cm⁻¹ at most, so the highest frequency is still the 312 of one that isn't polar."]}, "run_times": {"this_calculation": ["Our DFT code, HSE06+D3 DFPT Γ-point phonons with their ground state (4 atoms, 196 k-points): 1.9 min on 16 vCPUs (Intel Xeon).", "Our DFT code, HSE06 single point (4 atoms, 75 k-points): 28 s on 16 vCPUs (Intel Xeon).", "Our DFT code, HSE06 DFPT permittivity and Born charges with their ground state (4 atoms, 75 k-points, 600-point k-mesh for the field's response in a reduced basis, 18-point k-mesh for the exact exchange in that response): 3.3 min on 16 vCPUs (Intel Xeon).", "Together these used 91 vCPU-minutes."]}}